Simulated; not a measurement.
{"formula": "Bi3NbO7", "space_group": "C222_1", "property": "orbital make-up of the electronic states", "method": {"name": "r²SCAN, with Löwdin's projections of the states", "program": "our DFT code", "known_error": "In our tests on 61 crystals, our DFT code and VASP agreed within 0.05 eV on a centre and 1 point on a share nine times in ten, but another choice of orbitals often changes a share by 10 to 60% of itself, and typically moves a centre by 0.1 eV, or by 0.3 for an early metal's d and 0.7 for a metal's p."}, "notes": ["Our DFT code projects the states on free atoms' orbitals, made orthogonal by Löwdin's method, and our own script averages over energy, so counts and shares are approximate.", "A shell's centre is the mean energy of the middle 80% of its filled states, over all its element's atoms, and its marks are the means around their 10% and 90% points. Its count includes its share of the bonds, so a formally empty shell has one too.", "What a shell has below the lowest energy that is counted, as in the 2s bands of N, O and F, is left out, so its count can be short.", "Energies are from the valence-band top, and states are counted down to −12 eV, or −17 for Bi 6s. A shell may have gaps between its marks, so its centre is a mean and needn't be a level. Weight in a distant band can pull a mark far out, and the centre too.", "The shares of the highest filled and the lowest empty state are means over any states that are degenerate with them. Those within 0.3 eV can differ, since a flatter band nearby can outweigh that state.", "The rest of the states lies in shells that aren't named, such as most elements' outer s, or in no orbital, as between the atoms. Most metals' empty p shells aren't projected on, so their neighbours' counts and shares take in part of that weight.", "These states are calculated without spin–orbit coupling, which would split Bi 6p.", "The remaining notes are on the crystal's structure and ground state.", "With spin–orbit coupling a gap in r²SCAN is usually too narrow, so it needn't be nearer the real one than the gap without."], "caution": "The crystal's structure or ground state is in some doubt; see the notes after the results.", "structure": {"cell": {"a": 7.88, "b": 10.916, "c": 7.612}, "sites": [["Bi", "4a", 0.049, 0, 0], ["Bi", "8c", 0.2381, 0.2563, 0.7587], ["Nb", "4a", 0.5068, 0, 0], ["O", "4b", 0, 0.1353, 0.25], ["O", "4b", 0, 0.5542, 0.25], ["O", "4b", 0, 0.8622, 0.25], ["O", "8c", 0.1603, 0.3702, 0.0535], ["O", "8c", 0.2039, 0.385, 0.4614]], "relaxed_in": "r²SCAN", "starting_structure": "a calculated one from the Alexandria database"}, "values": {"filled_shells": {"Bi 6s": {"electrons_per_atom": 1.8, "centre_eV": -8.34, "lower_mark_eV": -10.1, "upper_mark_eV": -0.6}, "Bi 6p": {"electrons_per_atom": 1.3, "centre_eV": -3.95, "lower_mark_eV": -5.5, "upper_mark_eV": -1.9}, "Nb 4d": {"electrons_per_atom": 2.5, "centre_eV": -4.38, "lower_mark_eV": -5.9, "upper_mark_eV": -2.2}, "O 2p": {"electrons_per_atom": 5.0, "centre_eV": -2.96, "lower_mark_eV": -5.6, "upper_mark_eV": -1.0}}, "shares_within_0.3_eV_of_the_valence_band_top_percent": {"O 2p": 75, "Bi 6s": 18, "Bi 6p": 2, "Nb 4d": 2, "the rest": 2}, "shares_within_0.3_eV_of_the_conduction_band_bottom_percent": {"Nb 4d": 71, "O 2p": 13, "Bi 6p": 12, "the rest": 3}, "shares_of_the_highest_filled_state_percent": {"O 2p": 76, "Bi 6s": 20, "Nb 4d": 1, "Bi 6p": 1, "the rest": 2}, "shares_of_the_lowest_empty_state_percent": {"Nb 4d": 67, "Bi 6p": 20, "O 2p": 8, "the rest": 5}}, "ground_state": {"method": "r²SCAN", "program": "our DFT code", "energy_above_hull_meV_per_atom": 17, "magnetic_order": "none"}, "notes_on_the_results": {"notes": ["The remaining notes are on the crystal's structure and ground state.", "The crystal lies 17 meV per atom above another structure of this formula, one built by analogy with a form of Sm₃NbO₇, in space group P-1.", "Without spin–orbit coupling, a wide gap in r²SCAN of an oxide of Bi is typically within about 10% of the measured edge of absorption."]}, "run_times": {"this_property": ["Our DFT code, r²SCAN single point with density of states (22 atoms, 4×4×4 k-mesh, 648-point k-mesh for the density of states): 1.7 min on 16 vCPUs (Intel Xeon)."]}}